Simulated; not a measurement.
{"formula": "ZnNiFeO(PO4)2", "space_group": "Pnma", "property": "electric field gradients and quadrupole couplings", "method": {"name": "r²SCAN+U (U = 2.4 eV on Ni and 2.5 eV on Fe)", "program": "our DFT code", "known_error": "In our tests on 74 crystals, none a known magnet or with a U, 83 quadrupole couplings lay typically 10% from the measured ones, but small ones can be far off, and in four salts with nearly degenerate d orbitals Fe's Mössbauer splittings were mostly 1.6 to 3 times too large."}, "notes": ["The gradients are for atoms at rest. Vzz is the tensor's principal value of largest size. A coupling is the size of eQVzz/h, for the isotope's tabulated quadrupole moment Q (Stone, IAEA, INDC(NDS)-0833, 2021). A site's number counts its element's sites in the structure's order.", "The gradient at Ni is less sure than the known error says. In our repeats of gradients over 0.3 × 10²¹ V/m² that passed our other checks, our DFT code's and VASP's sizes differed by over a quarter at 17 of 48 sites of Ni and 12 of 44 of Ir, against 4% of all others.", "The gradients are those of the magnetic state, whose order, uneven filling of the orbitals or slight distortion can give a site a gradient or an asymmetry that the structure's symmetry forbids. Where it makes a site's atoms differ, the largest is given. An NQR line leaves out the hyperfine field of that order, which would split it.", "The remaining notes are on the crystal's structure and ground state.", "In our tests on oxides, the gap in r²SCAN with a U missed measured ones by 0.5 eV on average, and was about as often too wide as too narrow.", "r²SCAN+U can choose the wrong magnetic order, or give one to a crystal that really has none."], "caution": "Some of these results are doubtful; see the notes after them.", "structure": {"cell": {"a": 13.978, "b": 6.153, "c": 7.258}, "sites": [["Zn", "4c", 0.2147, 0.25, 0.0707], ["Ni", "4a", 0, 0, 0], ["Fe", "4c", 0.118, 0.25, 0.6434], ["P", "4c", 0.3062, 0.25, 0.6226], ["P", "4c", 0.4273, 0.25, 0.1431], ["O", "4c", 0.0024, 0.25, 0.5045], ["O", "4c", 0.0516, 0.25, 0.8687], ["O", "4c", 0.2309, 0.25, 0.4676], ["O", "4c", 0.2462, 0.25, 0.8024], ["O", "4c", 0.475, 0.25, 0.3343], ["O", "8d", 0.1351, 0.536, 0.1135], ["O", "8d", 0.1428, 0.5596, 0.6296]], "relaxed_in": "r²SCAN+U (U = 2.4 eV on Ni and 2.5 eV on Fe)", "starting_structure": "a calculated one from the Materials Project"}, "values": {"sites": {"Zn": {"Vzz_1e21_V_per_m2": 3.9, "asymmetry": 0.21, "Vzz_axis": "at 66° to its shortest bond (to O)", "isotope": "67Zn", "quadrupole_coupling_size_MHz": 11.5, "highest_NQR_line_MHz": 3.43}, "Ni": {"Vzz_1e21_V_per_m2": 3.23, "asymmetry": 0.51, "isotope": "61Ni", "quadrupole_coupling_size_MHz": 12.7, "highest_NQR_line_MHz": 6.61}, "Fe": {"Vzz_1e21_V_per_m2": 1.58, "asymmetry": 0.23}, "P1": {"Vzz_1e21_V_per_m2": 1.52, "asymmetry": 0.13}, "P2": {"Vzz_1e21_V_per_m2": -1.61, "asymmetry": 0.03}, "O1": {"Vzz_1e21_V_per_m2": 10.2, "asymmetry": 0.1, "isotope": "17O", "quadrupole_coupling_size_MHz": 6.34, "highest_NQR_line_MHz": 1.9}, "O2": {"Vzz_1e21_V_per_m2": -13.2, "asymmetry": 0.34, "isotope": "17O", "quadrupole_coupling_size_MHz": 8.16, "highest_NQR_line_MHz": 2.39}, "O3": {"Vzz_1e21_V_per_m2": -9.32, "asymmetry": 0.63, "isotope": "17O", "quadrupole_coupling_size_MHz": 5.77, "highest_NQR_line_MHz": 1.62}, "O4": {"Vzz_1e21_V_per_m2": 9.91, "asymmetry": 0.82, "isotope": "17O", "quadrupole_coupling_size_MHz": 6.14, "highest_NQR_line_MHz": 1.67}, "O5": {"Vzz_1e21_V_per_m2": -10.5, "asymmetry": 0.62, "isotope": "17O", "quadrupole_coupling_size_MHz": 6.51, "highest_NQR_line_MHz": 1.84}, "O6": {"Vzz_1e21_V_per_m2": -9.16, "asymmetry": 0.97, "isotope": "17O", "quadrupole_coupling_size_MHz": 5.67, "highest_NQR_line_MHz": 1.51}, "O7": {"Vzz_1e21_V_per_m2": -8.03, "asymmetry": 0.84, "isotope": "17O", "quadrupole_coupling_size_MHz": 4.97, "highest_NQR_line_MHz": 1.35}}}, "ground_state": {"method": "r²SCAN+U", "program": "our DFT code", "energy_above_hull_meV_per_atom": 91, "magnetic_order": "antiferromagnetic"}, "notes_on_the_results": {"notes": ["Where the asymmetry is near 1, Vzz's sign and axis say little.", "The remaining notes are on the crystal's structure and ground state.", "The electrons with a U may settle in several states, and this is the lowest that a search found in this cell."]}, "run_times": {"this_property": ["Our DFT code, r²SCAN+U single point with electric field gradients (112 atoms, 32 k-points, spin-polarised): 8.4 min on 16 vCPUs (AMD EPYC)."]}}